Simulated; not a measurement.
{"formula": "Ag4ICl3", "space_group": "I-42m", "property": "electric field gradients and quadrupole couplings", "method": {"name": "r²SCAN+rVV10", "program": "dft", "known_error": "In our tests on 74 crystals, 83 quadrupole couplings of various elements lay typically 10% from the measured ones, and within 25% four times in five, though small ones can be far off."}, "notes": ["The gradients are for atoms at rest. Vzz is the tensor's principal value of largest size. A coupling is the size of eQVzz/h, for the isotope's tabulated quadrupole moment Q (Stone, IAEA, INDC(NDS)-0833, 2021). A site's number counts its element's sites in the structure's order.", "Spin–orbit coupling is left out, which can move the gradients at and beside I. In our tests it moved some heavy elements' by next to nothing, and Bi's in Bi₂Se₃ by over half.", "The remaining notes are on the crystal's structure and ground state.", "r²SCAN+rVV10 puts Cu's and Ag's filled d levels too high, so such a compound's gap is typically 1 to 2 eV too narrow, and can close."], "values": {"sites": {"Ag": {"Vzz_1e21_V_per_m2": 1.23, "asymmetry": 0.01}, "I": {"Vzz_1e21_V_per_m2": 0.95, "asymmetry": 0.0, "isotope": "127I", "quadrupole_coupling_size_MHz": 15.9, "highest_NQR_line_MHz": 4.77}, "Cl1": {"Vzz_1e21_V_per_m2": 3.42, "asymmetry": 0.0, "Vzz_axis": "along c", "isotope": "35Cl", "quadrupole_coupling_size_MHz": 6.75, "highest_NQR_line_MHz": 3.37}, "Cl2": {"Vzz_1e21_V_per_m2": -1.67, "asymmetry": 0.0, "Vzz_axis": "along c", "isotope": "35Cl", "quadrupole_coupling_size_MHz": 3.3, "highest_NQR_line_MHz": 1.65}}}, "structure": {"cell": {"a": 6.071, "c": 12.173}, "sites": [["Ag", "8i", 0.2339, 0.2339, 0.3674], ["I", "2a", 0, 0, 0], ["Cl", "2b", 0, 0, 0.5], ["Cl", "4d", 0, 0.5, 0.25]], "relaxed_in": "r²SCAN+rVV10", "starting_structure": "a calculated one from the Open Quantum Materials Database"}, "ground_state": {"method": "r²SCAN+rVV10", "program": "dft", "energy_above_hull_meV_per_atom": 76, "magnetic_order": "none"}, "notes_on_the_results": {"notes": ["By Löwdin's projections, Cl1's p orbital along the axis of Vzz holds 1.85 electrons, and the two across it 1.88 each on average; Cl2's p orbital along the axis of Vzz holds 1.88 electrons, and the two across it 1.87 each on average. These counts move charge from anions to cations, so they compare only between sites with like neighbours, and to about 0.03 electron. In our tests an imbalance of under 0.2 electron followed the gradient poorly."]}, "run_times": {"this_property": ["r²SCAN+rVV10 single point with electric field gradients (8 atoms, 200 k-points): 24 s on 4 vCPUs (Intel Xeon).", "r²SCAN+rVV10 single point (8 atoms, 200 k-points): 25 s on 4 vCPUs (Intel Xeon).", "Together these used 3.3 vCPU-minutes."]}}